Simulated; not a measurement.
{"fragment": "(CH3)2NNH2", "formula": "C2H8N2", "covered_by": "Me-amd*, 4 in the cell, or 2.5 a nm²", "abbreviations": {"Me-amd": "N,N'-dimethylacetamidinate, C4H9N2"}, "face": "Rh(111)", "about": "Part of a network of reactions for the thermal atomic layer deposition of Rh on itself. The slab was cut from the crystal at rev-vdW-DF2's lattice (a = 3.811 Å), and is 6.6 Å thick, with its lowest 50% of atoms held. In rev-vdW-DF2's tests of this slab with Cl, CO and an adatom, a finer k-mesh than the energies' moved an energy of adsorption by up to 0.01 eV (0.6%), a wider cell (where the site was the same) by 0.04 eV (2.1%), and more held layers by 0.06 eV (3.0%), where the percentages are of those energies' mean size. The clean slab has no moment in rev-vdW-DF2, but r²SCAN+rVV10 has a magnetic state that is 3 meV an atom lower, which isn't used.", "method": "Plane-wave PAW DFT in our DFT code. rev-vdW-DF2 made the structures and vibrations, from starts that learned potentials proposed, and r²SCAN+rVV10, optB88-vdW and RPBE are single points on those structures. optB88-vdW is close kin to rev-vdW-DF2, so their agreement shows little. RPBE has no dispersion, so it binds large fragments too weakly, to the slab and to each other. A star marks what is adsorbed. Energies are electronic, with no zero-point energy unless they say so. PET-MAD ran with D3 dispersion. The slab is Rh100, with its lowest 50 atoms held, in a cell of 1.57 nm² by 25 Å, with a dipole correction. Its k-mesh is 2×2 shifted for structures and 3×3 for energies, which are extrapolated from a Gaussian smearing of 0.2 eV. Each energy had a search for lower electronic states. rev-vdW-DF2's also tested for a magnet, and the other methods have spin only where it found one. In a bond or a structure the slab's atoms are marked (s) and the layer's (l), and z is from the slab's highest atom under the layer alone. Atoms count as bonded within 1.22 times the sum of their covalent radii plus 0.1 Å, and hollows of different stacking aren't told apart. Wavenumbers are with the slab held still, so by the reduced mass the stretch of a bond to one of its atoms is too low, by up to about half where that atom is much the lighter. The layer is held still too, so the stretch of a heavy atom's bond to one of its light atoms can be several times too low. The layer's copies are spectators, and whatever the equation names is added to them. Every structure has that same count, which stay whole on the slab but are arranged anew, and its energy is taken against the layer alone, as its own search arranged it, which needn't be the lowest way. What is added can squeeze the spectators into the rest of a small cell, which can cost more than on a wide face at this coverage. Only a metal atom that is added, bare or in a complex, may bond to spectators, and not if one of its ligands is their like. Any other bond to one counts as another species, and so as another step. Whether such a layer would form, or last at a process's temperature, isn't tested here.", "the_layer_alone_in_rev-vdW-DF2": {"copies_by_their_bonds": {"N to 1 Rh (×2)": 4}}, "known_errors": ["Against 9 binding energies of H, O and small molecules on Ru, Rh and Ir, derived from measurements, the mean absolute error was 0.33 eV (29% of the mean size) in rev-vdW-DF2, 0.49 (43%) in r²SCAN+rVV10, 0.33 (29%) in optB88-vdW and 0.29 (25%) in RPBE. In rev-vdW-DF2, all of them were too strong. RPBE's error is mostly that of NH₃ and two alkanes, which it binds too weakly or not at all. In rev-vdW-DF2, 7 differences between them of over 0.2 eV (0.61 on average) were 25% off, and 100% had the right sign. So rev-vdW-DF2 missed our pass mark (0.2 eV and 25%, with differences under 50% off and 85% right in sign). Trends between faces are barely tested. No measured case had a halogen, a precursor or a large ligand, or was on Mo or a compound.", "That check is of clean faces. Among spectators only two values were checked, water's binding among O on Ru and CO's barrier to burning among O on Rh (with 0.44 of a layer, against the measured 0.5), and the mean absolute error was 0.18 eV (20% of the mean size) in rev-vdW-DF2, 0.33 (37%) in r²SCAN+rVV10, 0.18 (21%) in optB88-vdW and 0.27 (30%) in RPBE. These are too few for a pass.", "A lower arrangement may exist. A fragment that is no step's reactant has seldom had such a start.", "Of 161 random states and tops on covered faces, a search twice as long from another seed found one lower by over 0.1 eV for 29 (18%), by 1.12 eV at most, and only a higher one for 25. It found one for 1 of the 2 that had none.", "In 14 random cases with no spin in the narrower cells, VASP's r²SCAN+rVV10 gave the saddles' heights over their two ends within 0.008 eV of this program's on average (1.0% of their mean size), and 0.04 eV at worst."], "search": "The learned potential PET-MAD relaxed 73 starts, and then 48 changes to the lowest. Another learned potential relaxed the lowest again. DFT relaxed 4 of the proposed structures.", "reaction": "(CH3)2NNH2(g) → (CH3)2NNH2*", "its_energy_eV": {"covered": {"rev-vdW-DF2": -1.01, "r²SCAN+rVV10": -1.34, "optB88-vdW": -1.12, "RPBE": 1.06, "range": "2.40 eV, 212% of their mean size (0.33 eV without RPBE)", "signs": "differ, but only by RPBE's"}, "clean": {"rev-vdW-DF2": -1.7, "r²SCAN+rVV10": -1.99, "optB88-vdW": -1.72, "RPBE": -0.36}}, "rise_from_the_clean_face_eV": {"rev-vdW-DF2": 0.7, "r²SCAN+rVV10": 0.64, "optB88-vdW": 0.61, "RPBE": 1.42, "range": "0.81 eV, 96% of their mean size (0.09 eV without RPBE)", "signs": "agree"}, "in_rev-vdW-DF2": {"bonded": "N to 1 Rh (×2)", "bonded_on_the_clean_face": "N to 1 Rh (×2)", "bonds_to_the_slab_Å": {"N5–Rh(s)": [2.27], "N10–Rh(s)": [2.13]}, "own_bonds_Å": {"C1–N5": 1.47, "N5–C6": 1.47, "N5–N10": 1.47}, "bader_charge_e": 0.2, "bader_charges_e": {"C1": 0.27, "N5": -0.63, "C6": 0.28, "N10": -0.66}, "work_function_eV": {"the_layer_alone": 3.09, "with_it": 2.77}, "wavenumbers_cm-1": "113 114 124 190 210 275 283 351 414 431 507 539 760 915 996 1020 1073 1093 1153 1197 1288 1365 1386 1396 1404 1415 1436 1522 2836 2857 2909 2968 3026 3078 3211 3307", "to_the_nearest_spectators_Å": ["H11–H(l) 2.43", "H3–N(l) 2.48", "H7–C(l) 2.56"], "structure_Å": "C1 0.00 0.00 2.96; H2 0.15 -0.97 2.45; H3 -1.08 0.21 2.98; H4 0.42 -0.01 3.98; N5 0.64 1.05 2.14; C6 0.55 2.36 2.80; H7 1.13 3.09 2.20; H8 -0.50 2.68 2.81; H9 0.94 2.30 3.83; N10 2.07 0.76 1.97; H11 2.21 -0.26 2.09; H12 2.63 1.27 2.68; Rh(s) -0.07 1.06 -0.02; Rh(s) 2.61 1.05 -0.07; H(l) 4.61 -0.64 2.17; N(l) -3.25 0.97 2.07; C(l) 1.27 5.60 2.70"}, "notes": ["Some of the clean face's values are from a cell of another width."], "run_times": ["a search for a fragment's layers with the learned potential PET-MAD (220 atoms): 6,507 s on 16 vCPUs (AMD EPYC).", "anneals by molecular dynamics, and relaxations with a learned potential, and not DFT (160 atoms): 91 s on one shared H100.", "relaxations with a learned potential, and not DFT, 2 runs (160 to 172 atoms): 2 s each on one shared H100.", "rev-vdW-DF2 relaxation of a slab in our DFT code, 8 runs (160 to 172 atoms): 304 to 809 s each on 16 vCPUs (AMD EPYC, Intel Xeon).", "rev-vdW-DF2 single point on a slab in our DFT code, with a search for lower electronic states, 4 runs (160 to 172 atoms): 145 to 1,967 s each on 16 vCPUs (AMD EPYC, Intel Xeon).", "a search for a fragment's poses with the learned potential PET-MAD (112 atoms): 608 s on 16 vCPUs (AMD EPYC).", "a search for a fragment's poses among spectators with the learned potential PET-MAD (172 atoms): 1,295 s on 16 vCPUs (Intel Xeon).", "r²SCAN+rVV10 single point on a slab in our DFT code, with a search for lower electronic states, 2 runs (160 to 172 atoms): 411 to 426 s each on 16 vCPUs (AMD EPYC).", "optB88-vdW single point on a slab in our DFT code, with a search for lower electronic states, 2 runs (160 to 172 atoms): 123 to 402 s each on 16 vCPUs (AMD EPYC, Intel Xeon).", "RPBE single point on a slab in our DFT code, with a search for lower electronic states, 2 runs (160 to 172 atoms): 150 to 175 s each on 16 vCPUs (AMD EPYC, Intel Xeon).", "rev-vdW-DF2 force constants of an adsorbate by finite differences in our DFT code, 2 runs (172 atoms): 1,517 to 2,195 s each on 16 vCPUs (AMD EPYC, Intel Xeon)."]}